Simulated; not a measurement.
{"fragment": "SiH2I", "formula": "SiH2I", "face": "CoSi(100)", "about": "Part of a network of reactions for the thermal atomic layer deposition of CoSi on itself. The slab was cut from the crystal at rev-vdW-DF2's lattice (a = 4.419 Å), and is 7.5 Å thick, with its lowest 50% of atoms held and Co and Si outermost. In rev-vdW-DF2 it had the lowest surface energy, by only 1 to 3%, of 29 endings of 6 low-index faces that aren't polar, each in its smallest cell, at chemical potentials midway between those of the film's equilibria with its two neighbouring solids. In rev-vdW-DF2's tests of this slab with Cl, CO and an adatom, a finer k-mesh than the energies' moved an energy of adsorption by up to 0.008 eV (0.5%), a wider cell (where the site was the same) by 0.005 eV (0.3%), and more held layers by 0.01 eV (0.7%), where the percentages are of those energies' mean size. The clean slab has no moment in rev-vdW-DF2, but r²SCAN+rVV10 has a magnetic state that is 20 meV an atom lower, which isn't used.", "method": "Plane-wave PAW DFT. rev-vdW-DF2 made the structures and vibrations, from starts that learned potentials proposed, and r²SCAN+rVV10, optB88-vdW and RPBE are single points on those structures. optB88-vdW is close kin to rev-vdW-DF2, so their agreement shows little, and RPBE has no dispersion, so it binds large fragments too weakly. A star marks what is adsorbed. Each fragment is alone in its cell on a clean face, where a film that grows is crowded and rough. Energies are electronic, with no zero-point energy unless they say so. The slab is Co48Si48, with its lowest 48 atoms held, in a cell of 1.17 nm² by 25 Å, with a dipole correction. Its k-mesh is 2×2 shifted for structures and 3×3 for energies, which are extrapolated from a Gaussian smearing of 0.2 eV. Each energy had a search for lower electronic states. rev-vdW-DF2's also tested for a magnet, and the other methods have spin only where it found one. Free molecules and solids were relaxed in rev-vdW-DF2 too, in cells and meshes of their own, and each method has one cutoff for them and the slab. Atoms count as bonded within 1.22 times the sum of their covalent radii plus 0.1 Å, and hollows of different stacking aren't told apart. Wavenumbers are with the slab held still, so by the reduced mass the stretch of a bond to one of its atoms is too low, by up to about half where that atom is much the lighter.", "search": "The learned potential PET-MAD relaxed 40 starts, which were made by docking it at random sites. It then tried 16 changes to the lowest. Another learned potential relaxed 96 more starts. DFT relaxed 5 of the proposed structures.", "known_errors": ["Against 9 binding energies of H, O and small molecules on Ru, Rh and Ir, derived from measurements, the mean absolute error was 0.33 eV (29% of the mean size) in rev-vdW-DF2, 0.49 (43%) in r²SCAN+rVV10, 0.33 (29%) in optB88-vdW and 0.29 (25%) in RPBE. In rev-vdW-DF2, all of them were too strong. RPBE's error is mostly that of NH₃ and two alkanes, which it binds too weakly or not at all. In rev-vdW-DF2, 7 differences between them of over 0.2 eV (0.61 on average) were 25% off, and 100% had the right sign. So rev-vdW-DF2 missed our pass mark (0.2 eV and 25%, with differences under 50% off and 85% right in sign). Trends between faces are barely tested. No measured case had a halogen, a precursor or a large ligand, or was on Mo or a compound.", "A random 75 early fragments were searched again, about three times as hard and from another seed. In rev-vdW-DF2 that found a state over 0.1 eV lower (3% of a mean formation energy) in 6 of them, by at most 0.8 eV. The larger ones among them had had about 50 to 65 starts on PET-MAD, where later ones have 112."], "first_starts_that_became_something_else_on_PET-MAD": {"SiH2* + I*": 3, "SiHI* + H*": 2, "SiH* + H* + I*": 1}, "formation_energy_eV": {"reaction": "SiH4(g) + HI(g) → SiH2I* + 1.5 H2(g)", "rev-vdW-DF2": -2.73, "r²SCAN+rVV10": -3.03, "optB88-vdW": -2.54, "RPBE": -1.78, "range": "1.25 eV, 50% of their mean size (0.49 eV without RPBE)", "signs": "agree"}, "in_rev-vdW-DF2": {"bonded": "Si to 2 Co and 2 Si; H to 1 Co; I to 1 Co and 1 Si", "bonds_to_the_slab_Å": {"Si1–Co(s)": [2.24, 2.28], "Si1–Si(s)": [2.62, 2.89], "H3–Co(s)": [1.59], "I4–Co(s)": [2.63], "I4–Si(s)": [3.09]}, "own_bonds_Å": {"Si1–H2": 1.49, "Si1–H3": 1.74, "Si1–I4": 2.77}, "bader_charge_e": 0.01, "bader_charges_e": {"Si1": 1.35, "H2": -0.62, "H3": -0.41, "I4": -0.31}, "work_function_eV": {"clean": 4.79, "with_it": 4.72}, "d_band_centre_of_the_bonded_atoms_when_clean_eV": -1.15, "largest_move_of_a_slab_atom_Å": 0.17, "wavenumbers_cm-1": "39 73 102 180 216 325 465 597 642 901 1635 2126", "poses_and_their_eV_above_it_on_the_structures_mesh": [["Si to 2 Co and 2 Si; H to 1 Co; I to 1 Co and 1 Si", 0.0], ["Si to 2 Co and 2 Si; H to 1 Co; I to 1 Co and 1 Si", 0.11], ["Si to 2 Co and 3 Si; H to 1 Co; I to 1 Co", 0.12], ["Si to 2 Co and 3 Si; H to 1 Co; I to 1 Co", 0.2], ["Si to 1 Co and 1 Si; H to 1 Co; I to 1 Co", 0.32]], "structure_Å": "Si1 0.00 0.00 1.38; H2 0.29 -0.81 2.60; H3 -1.67 0.43 1.62; I4 0.94 2.38 2.44; Co(s) 0.73 -0.34 -0.75; Si(s) -0.37 1.88 -0.78; Si(s) -0.88 -2.02 -0.03; Co(s) -1.78 0.22 0.05; Si(s) 2.36 1.19 -0.03; Co(s) 1.25 3.29 0.00"}, "run_times": ["a search for a fragment's poses with the learned potential PET-MAD (100 atoms): 354 s on 16 vCPUs (AMD EPYC).", "relaxations with a learned potential, and not DFT (100 atoms): 10 s on one shared H100.", "rev-vdW-DF2 relaxation of a slab, 6 runs (96 to 100 atoms): 26 to 132 s each on 16 vCPUs (AMD EPYC).", "rev-vdW-DF2 single point on a slab, with a search for lower electronic states, 3 runs (96 to 100 atoms): 18 to 688 s each on 16 vCPUs (AMD EPYC).", "r²SCAN+rVV10 single point on a slab, with a search for lower electronic states, 2 runs (96 to 100 atoms): 173 to 280 s each on 16 vCPUs (AMD EPYC).", "optB88-vdW single point on a slab, with a search for lower electronic states, 2 runs (96 to 100 atoms): 42 to 72 s each on 16 vCPUs (AMD EPYC).", "RPBE single point on a slab, with a search for lower electronic states, 2 runs (96 to 100 atoms): 36 to 71 s each on 16 vCPUs (AMD EPYC).", "rev-vdW-DF2 force constants of an adsorbate by finite differences in the DFT code (100 atoms): 589 s on 16 vCPUs (AMD EPYC)."]}